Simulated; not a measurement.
{"formula": "W3Ru", "space_group": "Pm-3n", "property": "relaxed structure and formation energy", "method": {"name": "r²SCAN", "program": "dft", "known_error": "On alloys and other crystals with few anions or none in our tests, it missed measured formation enthalpies by 0.05 eV per atom and volumes by 1.5% on average. Its competing phases and elements may have used any of our builds. Put on one zero, their energies agreed within 0.13 meV per atom in nine of ten, but about one magnetic run in fifty ended in another state."}, "notes": ["A learned potential took the relaxation's first steps, and DFT finished it. No distortion of lower symmetry was looked for, except any that an order of spins or orbitals brings, so the crystal may be unstable against one.", "The values with spin–orbit coupling rest on a further run, with no atom moved. All the others leave it out.", "The hull is built from a list of measured and predicted phases of these elements, in the same method. Most of those were relaxed by a learned potential and then loosely by DFT, which in a few left the potential's cell as it was.", "In our tests the cohesive energies of 22 transition metals missed by 0.4 eV per atom on average, and a compound carries its elements' errors in proportion.", "The states at the Fermi level are averaged over about 0.1 eV.", "The formation energy is relative to bcc W and hcp Ru.", "Our list of phases has no other structure of this formula, so none was compared."], "values": {"formation_energy_eV_per_atom": 0.106, "energy_above_hull_meV_per_atom": 123, "cohesive_energy_eV_per_atom": 7.44, "band_gap_eV": 0.0, "states_at_fermi_level_per_eV_per_atom": 1.03, "unenhanced_sommerfeld_coefficient_mJ_per_K2_per_mol_of_atoms": 2.42, "density_g_per_cm3": 17.54, "volume_Å3_per_atom": 15.44, "magnetic_order": "none", "formation_energy_with_spin_orbit_eV_per_atom": 0.115, "band_gap_with_spin_orbit_eV": 0.0, "states_at_fermi_level_with_spin_orbit_per_eV_per_atom": 1.1, "dimensions_of_bonding": 3, "is_polar": false, "nearest_neighbours_Å": {"W–W": 2.49, "W–Ru": 2.78}, "neighbours": {"W": "10 W (2 at 2.49 and 8 at 3.05 Å) and 4 Ru at 2.78 Å", "Ru": "12 W at 2.78 Å [icosahedron]"}, "lowest_mixture_of_other_formulas": [{"formula": "W", "share_of_atoms": 0.667}, {"formula": "WRu3", "space_group": "P6_3/mmc", "share_of_atoms": 0.333, "formation_energy_eV_per_atom": -0.051, "structure_is_from": "the Materials Project"}], "energy_above_that_mixture_meV_per_atom": 123}, "structure": {"cell": {"a": 4.98}, "sites": [["W", "6c", 0.25, 0, 0.5], ["Ru", "2a", 0, 0, 0]], "relaxed_in": "r²SCAN", "before_relaxation": {"source": "a calculated one from the Alexandria database", "space_group": "Pm-3n", "cell": {"a": 5.015}, "sites": [["W", "6c", 0.25, 0, 0.5], ["Ru", "2a", 0, 0, 0]]}}, "notes_on_the_results": {"notes": ["No lower state came from starting with parallel or opposed spins."]}, "run_times": {"relaxation_and_ground_state": ["The learned potential PET-MAD, first guess at the structure, which DFT may not use (8 atoms): 12 s on 4 vCPUs (AMD EPYC).", "r²SCAN single point, 13 runs: from 5 s (8 atoms, 256 k-points, light settings) to 47 s (16 atoms, 128 k-points, spin-polarised, light settings) on 4 vCPUs (Intel Xeon), summing to 3.2 min.", "r²SCAN single point (16 atoms, 128 k-points, spin-polarised, light settings): 6 s on 16 vCPUs (AMD EPYC).", "r²SCAN relaxation (8 atoms, 500 k-points, 4 steps): 11 s on 4 vCPUs (Intel Xeon).", "r²SCAN single point with band energies (8 atoms, 500 k-points, bands at 100 k-points): 14 s on 4 vCPUs (Intel Xeon).", "r²SCAN single point with density of states (8 atoms, 128 k-points, 1,024-point k-mesh for the density of states): 7 s on 4 vCPUs (Intel Xeon).", "r²SCAN+SOC single point with density of states (8 atoms, 128 k-points, 1,024-point k-mesh for the density of states): 9 s on 16 vCPUs (Intel Xeon).", "Together these used 20 vCPU-minutes."]}}